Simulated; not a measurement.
{"formula": "Na5SrNbP4", "space_group": "Cc", "property": "refractive index and optical absorption", "method": {"name": "r²SCAN by independent particles, moved to HSE06's gap, without excitons, local fields, phonons or spin–orbit coupling", "program": "dft", "known_error": "In our tests on 54 crystals with direct gaps over 1.2 eV, it missed the refractive index measured below the gap by 3% on average, while Abbe numbers were about a quarter too high, and absorption near the edge was often only half the measured."}, "notes": ["The onsets share the error of HSE06's gap. In our tests on 150 semiconductors to which it gave 1 to 4 eV, HSE06 missed the measured gap by 0.3 eV on average, and was up to about 1 eV too narrow in ionic ones.", "Coordinates of k are in the reciprocal axes of the conventional cell.", "The remaining notes are on the crystal's structure and ground state.", "The gap in r²SCAN is typically 20 to 30% too narrow, by our tests."], "caution": "Some of these results are doubtful; see the notes after them.", "values": {"refractive_index_at_long_wavelengths": 2.58, "electronic_permittivity": 6.66, "refractive_index_at_589_nm": 3.28, "refractive_index_at_589_nm_by_polarisation": {"along b": 3.21, "at 29° from a": 3.22, "at 29° from c": 3.42}, "birefringence_at_long_wavelengths": 0.078, "birefringence_at_589_nm": 0.21, "abbe_number": null, "onset_of_direct_absorption_at_1_per_μm_eV": 2.12, "onset_above_band_gap_eV": 0.21, "onset_of_direct_absorption_at_10_per_μm_eV": 2.31, "direct_absorption_at_589_nm_per_μm": 0.6, "efficiency_of_an_ideal_solar_cell_0.5_μm_thick_by_direct_absorption_percent": 17.8}, "structure": {"cell": {"a": 9.303, "b": 16.09, "c": 7.354, "beta": 90.26}, "sites": [["Na", "4a", 0, 0.0328, 0], ["Na", "4a", 0.0121, 0.361, 0.3366], ["Na", "4a", 0.2282, 0.4312, 0.8163], ["Na", "4a", 0.288, 0.0708, 0.3445], ["Na", "4a", 0.3035, 0.2681, 0.5011], ["Sr", "4a", 0.2091, 0.2354, 0.0066], ["Nb", "4a", 0.0093, 0.1646, 0.6123], ["P", "4a", 0.004, 0.1686, 0.2873], ["P", "4a", 0.0045, 0.3071, 0.7177], ["P", "4a", 0.2187, 0.0962, 0.7229], ["P", "4a", 0.2937, 0.4031, 0.2088]], "relaxed_in": "r²SCAN", "starting_structure": "a calculated one from the Materials Project"}, "ground_state": {"method": "r²SCAN", "program": "dft", "energy_above_hull_meV_per_atom": 0, "magnetic_order": "none"}, "notes_on_the_results": {"notes": ["Every transition is moved up by 0.36 eV, which makes the least direct gap 2.10 eV, as in HSE06. The band gap in HSE06 is 1.91 eV, and without phonons nothing is absorbed between the two.", "The transition across r²SCAN's least direct gap, at the zone-boundary point k = (0.5, 0.5, −0.5), is weak: its Kane energy 2|p|²/m is 0.02 eV, as a mean over polarisations. The first transition at that point whose mean Kane energy is 1 eV or more lies 1.31 eV higher.", "Some polarisation reaches 1 per μm at 2.10 eV, and at 2.20 eV all of them do, a spread of 0.10 eV. The first polarisation lies at 36° from c and the last at 40° from a, 85° apart.", "Up to 9 eV, the mean ε₂, smoothed by 0.1 eV, has peaks of 7.6 at 2.7 eV, 8.4 at 3.6 eV and 8.5 at 4.9 eV.", "Light of 589 nm lies above the direct gap, so the index there is the real part of a complex one, which we haven't tested and which can change fast with the wavelength. The mean index rises by 0.4495 from 656 to 486 nm, for an Abbe number of 5.1, which doesn't count, since the crystal absorbs at or near those wavelengths.", "Sunlight (AM1.5G) offers 16.8 mA/cm² above the band gap of 1.91 eV, of which a film 500 nm thick on a mirror, with no reflection at its front, absorbs 12.1 by direct transitions. With only the radiative loss of a perfect absorber with that gap, a film's efficiency would be 17.8%."]}, "run_times": {"this_property": ["HSE06 single point with band energies (22 atoms, 3×3×3 k-mesh, bands at 7 k-points): 56 s on 32 vCPUs (Intel Xeon).", "r²SCAN single point with independent-particle optics (22 atoms, 36 k-points, 208 bands, k·p interpolation between the k-points): 4.0 min on 4 vCPUs (Intel Xeon).", "r²SCAN single point with independent-particle optics (22 atoms, 36 k-points, 1 k-point for the optics, 59 empty bands): 1.9 min on 4 vCPUs (Intel Xeon).", "Together these used 53 vCPU-minutes."]}}